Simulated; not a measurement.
{"material": "amorphous Si₁₅Ge₅Te₄₅S₃₅", "nominal_atomic_percent": {"Ge": 5.0, "S": 35.0, "Si": 15.0, "Te": 45.0}, "how_its_cells_were_made": "A learned potential (a NEP) cooled 6 melts of about 100 atoms (starting temperature 1200 K) at 0.7 K/ps, under 0.3 GPa, and another, PET-MAD, annealed them. VASP, in r²SCAN+rVV10 without spin, then relaxed each glass's atoms and volume at 0 K. The melts were cooled under a load, which was chosen to bring six trial glasses near their measured densities. So fast a quench leaves more disorder than a real glass has, and the composition may really crystallise or unmix.", "caution": "Some of these results are doubtful; see the notes after them.", "cell": "Number 2 of 6. One cell's values scatter about the glass's.", "atoms_in_the_cell": {"Ge": 5, "S": 35, "Si": 15, "Te": 45}, "structure": {"method": "A learned potential's quench, last relaxed in r²SCAN+rVV10 by our DFT code.", "cubic_cell_side_angstrom": 14.858, "positions_angstrom": {"Ge": [[12.96, 2.41, 5.6], [7.76, 1.3, 14.32], [11.13, 0.37, 8.3], [14.82, 5.09, 9.74], [8.86, 3.54, 1.81]], "S": [[3.39, 3.02, 9.79], [0.37, 4.87, 0.22], [3.9, 4.74, 0.91], [4.8, 13.81, 0.26], [5.31, 7.58, 14.28], [1.95, 0.09, 9.66], [0.83, 1.66, 1.5], [1.65, 13.91, 14.41], [6.45, 11.02, 0.15], [11.31, 13.47, 9.73], [0.67, 13.61, 3.01], [12.45, 1.8, 3.48], [11.28, 1.9, 9.98], [2.71, 6.06, 12.61], [14.69, 2.84, 9.6], [5.56, 0.22, 9.61], [5.87, 4.34, 13.21], [7.54, 1.47, 12.12], [3.23, 10.89, 13.74], [8.87, 1.92, 3.35], [10.9, 3.3, 5.99], [14.34, 5.53, 11.9], [0.22, 10.88, 0.81], [10.82, 0.07, 13.0], [5.97, 1.79, 0.75], [9.4, 2.75, 14.65], [7.14, 4.92, 1.72], [8.28, 14.1, 0.21], [12.92, 2.52, 14.28], [10.54, 4.69, 2.69], [6.56, 12.95, 12.15], [13.83, 0.08, 11.86], [13.14, 14.05, 0.52], [4.09, 0.72, 12.47], [1.38, 2.65, 12.94]], "Si": [[1.09, 4.76, 13.06], [1.67, 2.08, 8.87], [5.8, 3.88, 0.43], [3.72, 1.0, 10.4], [10.7, 2.91, 3.89], [1.23, 11.58, 2.56], [6.6, 13.03, 14.3], [4.38, 5.73, 13.92], [5.97, 0.09, 11.69], [1.33, 11.81, 14.09], [12.79, 0.47, 13.69], [11.81, 0.18, 11.1], [4.43, 11.72, 0.44], [0.3, 14.48, 1.09], [0.14, 2.78, 14.68]], "Te": [[6.97, 5.13, 6.52], [6.06, 10.28, 9.3], [8.83, 10.36, 6.12], [2.53, 10.94, 9.02], [1.07, 7.64, 6.94], [4.53, 14.67, 4.21], [10.82, 7.28, 9.89], [8.84, 9.95, 12.58], [1.23, 7.88, 2.89], [12.59, 5.67, 8.47], [11.23, 11.8, 6.45], [1.47, 9.38, 10.96], [0.1, 11.62, 7.78], [5.78, 7.91, 7.83], [4.35, 3.73, 6.37], [6.95, 13.35, 4.38], [11.35, 10.98, 12.71], [3.7, 11.14, 2.74], [0.61, 10.09, 4.53], [9.77, 5.76, 11.82], [12.79, 6.33, 5.02], [10.13, 9.89, 1.05], [5.7, 6.09, 10.32], [13.53, 6.9, 2.49], [12.25, 11.49, 3.96], [14.72, 4.33, 5.7], [9.69, 7.98, 4.98], [10.16, 12.31, 2.37], [2.94, 5.86, 4.68], [5.65, 8.43, 11.92], [8.84, 0.87, 7.11], [12.87, 8.58, 12.96], [2.21, 6.32, 9.05], [7.41, 13.38, 7.09], [5.15, 2.45, 4.0], [5.49, 9.43, 5.41], [11.15, 6.89, 14.09], [1.82, 1.9, 6.39], [13.4, 0.28, 7.0], [14.86, 11.48, 12.0], [5.2, 7.2, 3.84], [7.56, 4.29, 9.03], [13.83, 9.08, 7.97], [8.45, 8.32, 2.57], [8.8, 10.28, 9.77]]}}, "density": {"method": "The volume that VASP's r²SCAN+rVV10 gave after the learned potential's quench.", "known_error": "It was about 4% under the measured density in 32 chalcogenide glasses and films.", "g_per_cm3": 3.87}, "thermal_conductivity": {"method": "Calculated by the harmonic theory of Allen and Feldman, in r²SCAN+rVV10 without spin, by our plane-wave PAW DFT code. That relaxed the cell's atoms again at its volume, to 0.003 eV/Å, and found its force constants by perturbation theory, at 300 eV and Γ. They were interpolated to 4×4×4 wavevectors, with the long-ranged forces of the Born charges. A mode's diffusivity sums its couplings to the others by the heat flux, and we gave that sum's delta function a Gaussian's standard deviation of 0.47 meV, which is four spacings of the lower half of the modes. The modes have Bose–Einstein statistics, and the structure is frozen at every temperature. Anharmonicity, the long free paths of sound waves, any electrons' heat and a film's interfaces are left out.", "known_error": "It usually reads low, and it failed its check on changes. For about 35 chalcogenide glasses and films at room temperature, it gave a median of about 0.75 of the measured value, and 0.6 to 1.15 for eight in ten. Most bulk selenides read about 0.7, as did Ge₂Sb₂Te₅, the best-measured film, while one laboratory's films and two Te-rich glasses mostly read high. It followed the changes among bulk Ge–Ga–Se glasses, but among like tellurides it did worse than assuming none. Other temperatures are unchecked, and many such glasses soften or crystallise below 600 K.", "cautions": ["Some of these results are doubtful; see the notes after them."], "at_300_k_w_per_m_k": 0.113, "along_x_y_and_z_at_300_k_w_per_m_k": [0.121, 0.094, 0.124], "by_temperature_w_per_m_k": {"100 K": 0.102, "150 K": 0.107, "200 K": 0.11, "250 K": 0.112, "300 K": 0.113, "400 K": 0.114, "500 K": 0.115, "600 K": 0.116}, "notes_on_the_results": {"cautions": ["In this cell, some interpolated modes away from Γ are imaginary, and are left out.", "In this cell, halving or doubling the Gaussian changes the value at 300 K by 10%."]}}, "dielectric_response": {"method": "Perturbation theory in r²SCAN+rVV10 by our DFT code, on one shifted k-point, with the ions' part from the harmonic modes at Γ. One soft mode can dominate that part in a cell.", "known_error": "These weren't checked against measurements, and defect levels in a quenched cell's gap can inflate them. In 99 chalcogenide cells the electronic constant was a median 6% above that of a method in VASP, and the static one 9%. In this cell, the program warned that the k-points may be too few for this response.", "electronic_dielectric_constant": 7.76, "static_dielectric_constant": 12.3, "mean_born_charges_e": {"Ge": 2.47, "S": -1.47, "Si": 2.65, "Te": -0.01}}, "notes_on_the_results": {"caution": ["Some or all of this glass's cells have partly unmixed, into domains about as wide as a cell. So the values can depend on the cell's size, and needn't be a uniform glass's. "]}, "run_times": ["r²SCAN+rVV10 relaxation, perturbation theory with a field and Allen–Feldman sums in our DFT code (100 atoms): 730 s on 16 vCPUs (AMD EPYC)."]}